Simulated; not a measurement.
{"formula": "BiTa7O19", "space_group": "P-6c2", "property": "surface energy and band edges", "of": {"face": "(1 0 -1 1)", "terminations": ["Ta (out of TaO), with BiO2 (out of BiTaO3) at 0.19 Å, O at 0.41 Å, 2 O (out of 3 O) at 0.55 Å and O at 0.89 Å beneath it as cut", "O (out of 3 O), with TaO (out of BiTaO3) at 0.25 Å, O (out of TaO) at 0.53 Å and TaO at 1.00 Å beneath it as cut"]}, "method": {"name": "r²SCAN on a slab", "program": "dft"}, "notes": ["The cut isn't flat, but goes round some atoms.", "The cut breaks 13.1 Ta–O (1.99 to 2.46 Å) and 3.1 Bi–O (2.43 to 2.69 Å) bonds per nm², for the two new faces together.", "The slab's two sides differ, so its energy and stress are their means, and any pair of numbers is in the order of the terminations.", "The slab is bare and stoichiometric. A learned potential (PET-OMat) chose its cut.", "The values leave out spin–orbit coupling.", "The remaining notes are on the crystal's structure and ground state.", "With spin–orbit coupling a gap in r²SCAN is usually too narrow, so it needn't be nearer the real one than the gap without."], "caution": "Some of these results are doubtful; see the notes after them.", "structure": {"cell": {"a": 6.226, "c": 20.055}, "sites": [["Bi", "2a", 0, 0, 0], ["Ta", "2c", "1/3", "2/3", 0], ["Ta", "12l", 0.0266, 0.3341, 0.1564], ["O", "4g", 0, 0, 0.134], ["O", "4h", "1/3", "2/3", 0.1669], ["O", "6k", 0.0437, 0.2922, 0.25], ["O", "12l", 0.0991, 0.3832, 0.0571], ["O", "12l", 0.4209, 0.0875, 0.6537]], "relaxed_in": "r²SCAN", "starting_structure": "a measured one from the Crystallography Open Database", "slab": {"atoms": 162, "thickness_A": 15.6, "surface_cell": {"a": 6.23, "b": 21.0, "gamma": 81.5}}}, "values": {"mean_surface_energy_J_per_m2": null, "ionisation_energy_eV": null, "electron_affinity_eV": null}, "ground_state": {"method": "r²SCAN", "program": "dft", "energy_above_hull_meV_per_atom": 0, "magnetic_order": "none"}, "notes_on_the_results": {"notes": ["As cut, the slab has an electric field inside, from a polar cut or from charge that passes between its sides, and it wasn't relaxed. Another termination of this face needn't have one. Such a field tilts a slab's levels, and makes its energy depend on its thickness. So its figures are unreliable, and none is given as a value.", "The remaining notes are on the crystal's structure and ground state.", "The ground state's band edges weren't searched for again with spin–orbit coupling, so its gap with that may be too wide.", "Without spin–orbit coupling, a wide gap in r²SCAN of an oxide of Bi is typically within about 10% of the measured edge of absorption."], "on_the_method": {"known_error": "None applies, since it gives no value."}}, "run_times": {"this_property": ["The learned potential PET-OMat, first guess at the structure, which DFT may not use (54 atoms): 8 s on 4 vCPUs (Intel Xeon).", "The learned potential PET-OMat, screening and relaxations of candidate slabs, 10 runs: from 13 s (at most 128 atoms) to 7.7 min (at most 200 atoms, 1 face) on 16 vCPUs (AMD EPYC), summing to 48 min.", "r²SCAN single point, 22 runs: from 33 s (108 atoms, 4 k-points, cell with vacuum) to 11 min (162 atoms, 27 k-points, cell with vacuum) on 16 vCPUs (AMD EPYC), summing to 93 min.", "r²SCAN single point, 5 runs (54 atoms): from 64 s (24 k-points) to 1.8 min (28 k-points) on 4 vCPUs (AMD EPYC), summing to 6.7 min.", "r²SCAN single point, 4 runs (270 atoms, cell with vacuum): from 11 min (18 k-points) to 22 min (27 k-points) on 32 vCPUs, summing to 61 min.", "r²SCAN relaxation in a fixed cell, 4 runs (cell with vacuum): from 1.9 min (108 atoms, 6 k-points, 10 steps) to 13 min (270 atoms, 3 k-points, 16 steps) on 16 vCPUs (AMD EPYC), summing to 25 min.", "r²SCAN single point with band energies, 2 runs (cell with vacuum): 8.0 min (216 atoms, 8 k-points, bands at 17 k-points) and 13 min (270 atoms, 4 k-points, bands at 11 k-points) on 16 vCPUs (AMD EPYC).", "r²SCAN single point with band energies, 2 runs (54 atoms, bands at 1 k-point): 27 s (9 k-points) and 30 s (16 k-points) on 4 vCPUs (AMD EPYC).", "HSE06 single point with band energies (54 atoms, 9 k-points, bands at 1 k-point): 61 s on 16 vCPUs (AMD EPYC).", "HSE06 single point, 2 runs (cell with vacuum): 24 min (108 atoms, 4 k-points) and 2.3 h (162 atoms, 2 k-points) on 32 vCPUs.", "Together these used 171 vCPU-hours.", "These runs were for 8 cuts of its faces together."]}}